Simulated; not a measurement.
{"formula": "BaTi2O5", "space_group": "Pnma", "property": "Seebeck coefficient against doping and temperature", "of": {"carriers": "electrons"}, "method": {"name": "Boltzmann equation at a constant relaxation time, on r²SCAN's bands with spin–orbit coupling", "program": "The DFT code and BoltzTraP2 26.3.1", "known_error": "In our only tests with gaps over 1 eV in r²SCAN, on three oxides and TiCoSb, whose gaps reach 2.2 eV, it fell short of all 14 measured coefficients, typically by a third. Our checks add no k-points between the lines that a note describes, so a value can occasionally be off by several times what they show, above all where many bands cross near an edge, as in a supercell."}, "notes": ["Each mass is that of one parabolic band with as many electrons and the same conductivity or Seebeck coefficient.", "The values without an axis are for grains of all orientations side by side.", "While one sign of carrier conducts, the coefficient depends on how the relaxation time changes with energy, and not on its length. The second set of values has scattering in proportion to the density of states, which in doped crystals missed measurements by more, nearly always falling short, and sometimes had the wrong sign.", "The highest power factor is sought among the dopings of 10¹⁷ to 10²¹ per cm³ that give the coefficient the carriers' own sign, and leave the Fermi level within 0.5 eV of the gap.", "Doping only moves the Fermi level in the static crystal's bands, which is crude at 10²¹ per cm³. Phonon drag and polarons are left out, and whether the crystal can be so doped or so heated isn't calculated.", "The remaining notes are on the crystal's structure and ground state.", "In a wide-gap oxide of Ti, V, Nb, Ta, Mo or W, the gap in r²SCAN is typically 0 to 15% below the measured edge of absorption, by our tests."], "values": {"net_doping_per_cm3": [1e+18, 1e+19, 1e+20, 1e+21], "seebeck_coefficient_microvolt_per_K": {"300 K": [-615, -417, -226, -75], "600 K": [-705, -506, -310, -130], "900 K": [-751, -552, -355, -165]}, "seebeck_coefficient_with_scattering_by_density_of_states_microvolt_per_K": {"300 K": [-560, -363, -174, -44], "600 K": [-651, -453, -258, -91], "900 K": [-705, -507, -310, -130]}, "seebeck_coefficient_by_axis_microvolt_per_K": {"a": {"300 K": [-593, -395, -201, -33], "600 K": [-661, -463, -265, -77], "900 K": [-699, -500, -302, -108]}, "b": {"300 K": [-617, -419, -229, -83], "600 K": [-714, -516, -320, -143], "900 K": [-765, -566, -369, -180]}, "c": {"300 K": [-618, -420, -229, null], "600 K": [null, null, null, null], "900 K": [null, null, null, null]}}, "conductivity_over_relaxation_time_1e18_per_ohm_m_s": {"300 K": [0.013, 0.13, 1.2, 11], "600 K": [0.011, 0.11, 1.1, 9.5], "900 K": [0.0095, 0.095, 0.94, 8.6]}, "conductivity_over_relaxation_time_by_axis_1e18_per_ohm_m_s": {"a": {"300 K": [0.0036, 0.036, 0.34, 2.0], "600 K": [0.0024, 0.024, 0.23, 1.5], "900 K": [0.0017, 0.017, 0.16, 1.2]}, "b": {"300 K": [0.021, 0.21, 2.1, 19], "600 K": [0.019, 0.19, 1.9, 18], "900 K": [0.018, 0.18, 1.8, 17]}, "c": {"300 K": [0.013, 0.13, 1.3, null], "600 K": [null, null, null, null], "900 K": [null, null, null, null]}}, "fermi_level_above_the_conduction_band_bottom_eV": {"300 K": [-0.12, -0.06, 0.01, 0.12], "600 K": [-0.3, -0.18, -0.06, 0.1], "900 K": [-0.5, -0.32, -0.14, 0.07]}, "conductivity_mass_in_electron_masses": {"300 K": [2.2, 2.2, 2.3, 2.7], "600 K": [2.6, 2.6, 2.6, 3.0], "900 K": [3.0, 3.0, 3.0, 3.3]}, "seebeck_mass_in_electron_masses": {"300 K": [2.6, 2.6, 2.6, 2.6], "600 K": [2.6, 2.6, 2.6, 2.5], "900 K": [2.4, 2.4, 2.4, 2.3]}, "highest_power_factor_over_relaxation_time_1e10_W_per_m_K2_s": {"300 K": 7.7, "600 K": 17, "900 K": 23}, "doping_at_that_power_factor_per_cm3": {"300 K": 3e+20, "600 K": 6e+20, "900 K": 9e+20}, "seebeck_coefficient_at_that_power_factor_microvolt_per_K": {"300 K": -138, "600 K": -163, "900 K": -174}, "gap_of_these_bands_eV": 3.3}, "structure": {"cell": {"a": 10.304, "b": 3.919, "c": 10.913}, "sites": [["Ba", "4c", 0.05, 0.25, 0.177], ["Ti", "4c", 0.1468, 0.25, 0.5923], ["Ti", "4c", 0.2662, 0.25, 0.8974], ["O", "4c", 0.0996, 0.25, 0.9246], ["O", "4c", 0.1992, 0.25, 0.417], ["O", "4c", 0.2654, 0.25, 0.7201], ["O", "4c", 0.3258, 0.25, 0.0694], ["O", "4c", 0.4893, 0.25, 0.8508]], "relaxed_in": "r²SCAN", "starting_structure": "a calculated one from the Materials Project"}, "ground_state": {"method": "r²SCAN", "program": "dft", "energy_above_hull_meV_per_atom": 1, "magnetic_order": "none"}, "notes_on_the_results": {"notes": ["The bands have a gap of 3.30 eV, against a gap of 3.30 eV without spin–orbit coupling.", "Within 0.3 eV of their bottom, the conduction bands have minima at Γ (one valley), at the zone-boundary point k = (0.5, 0, 0) (one valley, 0.05 eV higher), at the zone-boundary point k = (0.5, 0, 0.5) (one valley, 0.21 eV higher) and at the zone-boundary point k = (0.5, 0, 0.5) (one valley, 0.23 eV higher). Here k is in the reciprocal axes of the conventional cell. Valleys with a barrier of under 15 meV between them count as one. Where two bands cross, the interpolation can make the crossing look like a valley.", "The sums count the calculated bands' states within 1.2 eV of the band edges, with BoltzTraP2's limit on the Fermi function's argument (fd._FD_XMAX) set to 60. For the second set, our script finds the mean squared velocity at each energy in bins of 0.005 meV, on up to eight randomly shifted k-meshes.", "BoltzTraP2 interpolated the bands from 203 k-points that symmetry leaves distinct, and misses further points near the edges by about 2 meV. The crystal's lattice planes lie up to 10.9 Å apart, so each k-point near a band edge was put on a line of 12 across the zone, at right angles to those planes. As a check, the sums were repeated with lines of half as many, and with a Fourier series that is smoother from one line to the next, each time with other random shifts. That changes the given tables of Seebeck coefficients and conductivities by 5% or less, with a coefficient's size taken as at least 86 μV/K and at most 500. Any that it changes by over 5%, or doesn't give, is null, as is an axis's coefficient wherever its conductivity is. So is any mass or power factor that rests on one, or itself changes by over 10%, or whose best doping isn't settled."]}, "run_times": {"this_property": ["r²SCAN+SOC single point with band energies, 3 runs (32 atoms, 24 k-points): from 41 s (bands at 24 k-points) to 2.4 min (bands at 127 k-points) on 16 vCPUs, summing to 5.0 min.", "BoltzTraP2, band interpolation and Boltzmann transport, 3 runs (32 atoms, 30 bands): from 39 s (203 irreducible k-points) to 47 s (106 irreducible k-points) on 4 vCPUs (AMD EPYC), summing to 2.1 min.", "BoltzTraP2, band interpolation and search for valleys (32 atoms, 30 bands, 82 irreducible k-points): 3 s on 4 vCPUs (AMD EPYC).", "Together these used 89 vCPU-minutes."]}}